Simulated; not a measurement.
{"formula": "TaN", "space_group": "P-6m2", "property": "surface energy and work function", "of": {"face": "(0 0 0 1)", "termination": "half a plane of N, with Ta at 1.44 Å beneath it as cut"}, "method": {"name": "r²SCAN on a slab", "program": "dft", "known_error": "In our r²SCAN tests, work functions were 0.2 eV too low on average and up to 0.7 (37 faces of 16 crystals), and five elements' mean surface energies within 21% of measurement; compounds' are untested."}, "notes": ["The surface stress is rough: in our test on one face of a metal, it went from 0.8 to 1.9 N/m with the mesh and the thickness.", "The cut leaves half of one plane on each side, and a face that ends in a whole plane can have very different values.", "The cut breaks 40.2 Ta–N (2.23 Å) and 13.4 Ta–Ta (2.88 Å) bonds per nm², for the two new faces together.", "The slab is bare and stoichiometric. A learned potential (PET-OMat) chose its cut and starting positions, from which r²SCAN relaxed it. A reconstruction may have been missed, and no other thickness was tried.", "The values leave out spin–orbit coupling.", "The remaining notes are on the crystal's structure and ground state.", "A real form can lie above another if it is made at high pressure or temperature. DFT can also misrank two forms, as r²SCAN puts rutile above anatase, and hcp Co above bcc."], "structure": {"cell": {"a": 2.936, "c": 2.885}, "sites": [["Ta", "1a", 0, 0, 0], ["N", "1d", "1/3", "2/3", 0.5]], "relaxed_in": "r²SCAN", "starting_structure": "a measured one from the Crystallography Open Database", "slab": {"atoms": 20, "thickness_A": 14.4, "surface_cell": {"a": 2.94, "b": 5.09, "gamma": 90.0}}}, "values": {"surface_energy_J_per_m2": 3.52, "work_function_eV": 5.64, "tensile_surface_stress_averaged_over_directions_N_per_m": -0.7, "outer_atoms_move_out_from_slab_middle_A": {"N": -0.31}}, "measured": ["Measured on TaN (phase not stated): work function 4.3 eV (film, approximate, gate metal)."], "ground_state": {"method": "r²SCAN", "program": "dft", "energy_above_hull_meV_per_atom": 22, "magnetic_order": "none"}, "notes_on_the_results": {"notes": ["The remaining notes are on the crystal's structure and ground state.", "The crystal lies 22 meV per atom above another structure of this formula, a measured one (COD 2106407) in space group P-62m."]}, "run_times": {"this_property": ["The learned potential PET-OMat, screening and relaxations of candidate slabs, 3 runs (at most 112 atoms): from 17 s (1 face) to 81 s (12 faces) on 16 vCPUs, summing to 2.0 min.", "r²SCAN relaxation in a fixed cell, 3 runs (cell with vacuum): from 78 s (12 atoms, 169 k-points, 6 steps) to 2.3 min (20 atoms, 104 k-points, 6 steps) on 16 vCPUs, summing to 5.2 min.", "r²SCAN single point, 4 runs: from 14 s (2 atoms, 9,386 k-points) to 36 s (12 atoms, 361 k-points, cell with vacuum) on 4 vCPUs (AMD EPYC), summing to 1.7 min.", "r²SCAN single point, 2 runs (cell with vacuum): 26 s (16 atoms, 361 k-points) and 29 s (20 atoms, 209 k-points) on 16 vCPUs (AMD EPYC).", "Together these used 2.3 vCPU-hours.", "These runs were for 3 cuts of its faces together."]}}